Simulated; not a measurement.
{"formula": "BaTm2S4", "space_group": "Pnma", "property": "large polarons", "method": {"name": "r²SCAN+rVV10, by Fröhlich's model and Feynman's solution of it, from the band masses, the Born charges and the vibrations at Γ, with the response to a field in r²SCAN", "program": "our DFT code", "known_error": "In our tests on six simple semiconductors and halides, the electrons' coupling lay within 20% of the value that follows from measurements in five (listed by Devreese, arXiv:cond-mat/0004497) and was half of it in CuCl (whose measured phonon we took from memory), and holes, edges of d or f bands and compounds of Pb, Bi or Po weren't tested; none of those tests used our PAW files with 4f in the core."}, "notes": ["With 4f held in the core, the band edges are those of the other electrons, and the real crystal may have a 4f level between them.", "Masses are in electron masses, at the polar phonons' energy from each band edge, and α is the Fröhlich coupling. The model leaves out short-range forces, which can trap a carrier whatever its α.", "The remaining notes are on the crystal's structure and ground state.", "Tm is calculated as trivalent, with its 4f electrons held in the core, so their moment and levels are left out. Its PAW file is pslibrary's, regenerated with an added f projector that was set by agreement with VASP.", "Tm's empty 4f level may really lie below the conduction band, and narrow the gap.", "The gap in r²SCAN+rVV10 is usually too narrow, unless a real 4f level lies inside it."], "values": {"electron_frohlich_coupling": 1.49, "electron_polaron_binding_meV": 56, "electron_polaron_mass_m_e": 0.64, "hole_frohlich_coupling": 2.19, "hole_polaron_binding_meV": 84, "hole_polaron_mass_m_e": 1.5, "mean_longitudinal_polar_phonon_meV": 37}, "structure": {"cell": {"a": 12.129, "b": 3.967, "c": 14.312}, "sites": [["Ba", "4c", 0.2415, 0.25, 0.1628], ["Tm", "4c", 0.0655, 0.25, 0.3916], ["Tm", "4c", 0.079, 0.25, 0.899], ["S", "4c", 0.0819, 0.25, 0.5764], ["S", "4c", 0.2933, 0.25, 0.8405], ["S", "4c", 0.3771, 0.25, 0.5232], ["S", "4c", 0.4768, 0.25, 0.283]], "relaxed_in": "r²SCAN+rVV10", "starting_structure": "a calculated one from the Materials Project"}, "ground_state": {"method": "r²SCAN+rVV10", "program": "our DFT code", "energy_above_hull_meV_per_atom": 0, "magnetic_order_without_4f_moments": "none"}, "notes_on_the_results": {"notes": ["ε∞ is 5.52 and ε₀ is 13.7, and 1/ε∞ − 1/ε₀, as a mean over directions, is 0.108. The longitudinal polar modes that screen most lie between 32 and 41 meV.", "Electrons, at Γ: the conductivity mass is 0.47, and α uses ⟨√m⟩² = 0.51. Summed over the polar modes, α is 1.49, and with a mean phonon of 37 meV the length √(ħ/2mω) is 14.3 Å. The polaron is bound by 55.8 meV, and its mass is 0.64. With the band's anisotropy, the coupling adds to the polaron's mass, to first order, as α = 1.64 would in a round band. By direction and band, the masses run from about 0.27 to 0.95 or more, so one mass stands for them only roughly.", "Holes, at Γ: the conductivity mass is 0.86, and α uses ⟨√m⟩² = 1.1. Summed over the polar modes, α is 2.19, and with a mean phonon of 37 meV the length √(ħ/2mω) is 9.6 Å. The polaron is bound by 83.8 meV, and its mass is 1.5. With the band's anisotropy, the coupling adds to the polaron's mass, to first order, as α = 2.97 would in a round band. By direction and band, the masses run from about 0.33 to 3.2 or more, so one mass stands for them only roughly.", "Each band within 0.12 eV of an edge is calculated out to 0.4 Å⁻¹ from it, and interpolated smoothly between the calculated directions. The conductivity mass is from the carriers' mean squared speed in those bands, by Boltzmann's weights. Their kT is set to two fifths of the phonons' energy, so that a parabolic band's current would be carried at that energy.", "For the coupling and the range of masses, a band is taken as a parabola in each direction, which understates α and the polaron's mass where it flattens further out. Where it doesn't reach the phonons' energy, the parabola is fitted where it comes nearest to that, and is rough. In the coupling, a split-off band counts by its Boltzmann factor at 300 K, or is left out if it's over 0.04 eV away and flat in some direction. A polaron's mass is the conductivity mass times the factor that Feynman's whole solution gives for the ellipsoid that best fits its band."]}, "run_times": {"this_property": ["Our DFT code, r²SCAN+rVV10 finite-difference Γ-point phonons with their ground state (28 atoms, 24 k-points): 16 min on 16 vCPUs (AMD EPYC).", "Our DFT code, r²SCAN DFPT permittivity and Born charges with their ground state (28 atoms, 24 k-points, 160-point k-mesh for the field's response in a reduced basis): 10 min on 16 vCPUs (AMD EPYC).", "Our DFT code, r²SCAN+rVV10 single point with band energies (28 atoms, 12 k-points, bands at 56 k-points): 23 s on 16 vCPUs (AMD EPYC).", "Together these used 7.2 vCPU-hours."]}}